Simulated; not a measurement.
{"material": "amorphous Ta₈₀Ti₂₀ oxide", "family": "optical oxide films and glasses", "design": {"base": "Ta", "second": "Ti", "second_percent": 20, "third": null, "third_percent": 0, "fourth": null, "fourth_percent": 0}, "nominal_atomic_percent": {"O": 70.59, "Ta": 23.53, "Ti": 5.88}, "method": "One cell of this glass, which learned potentials quenched from the melt and DFT then relaxed. One cell's values scatter about the glass's. Springs kept the hot anions from pairing. So fast a quench leaves more disorder than a real glass has, and the composition may really crystallise or unmix. VASP then calculated the cells in r²SCAN+rVV10 at one k-point, without spin. A cell counts as relaxed if no force is over 0.15 eV/Å. A learned potential proposes how the ions follow a strain or a field, and directions in which it slides are pinned. That can leave one cell's modulus a fifth too high. The moduli are Voigt's averages, an upper bound. Neighbours are counted within 1.32 times the cation's usual distance to its three nearest anions, and their means are over the cations. The mean bond length averages each kind of bond's median. The formation energy is from the elements' crystals and molecules, whose runs had their own cutoff and k-meshes, with no correction. The electrons' responses are plain r²SCAN's. The spectrum is of independent electrons on a finer mesh, with the empty bands raised by HSE06's shift. Tauc's line is fitted where α is 30,000 to 200,000 per cm, and no gap is given where it ends well below the cells' lowest transitions. The index is at 633 nm, from ε∞ in a finite field, with that spectrum's dispersion.", "check_against_measurements": {"summary": "Against measurements on dense films and bulk glasses of oxides and oxynitrides, this method's mean error, and its root-mean-square error in a change, were: density 1% low and 5% (45 cases); Young's modulus 18% low and 21% (29 cases); index 1% high and 3% (34 cases); dielectric constant κ 3% low and 37% (76 cases); Tauc gap 13% low and 23% (31 cases, and 1 with no value). Over amorphous materials of all sorts, they were 1% high and 2% for 50 bond lengths, and 1% high and 13% for 53 coordination numbers. No formation energy or thermal conductivity was compared.", "properties": {"density": {"bar": "met", "least_change_taken_as_resolved": "12%"}, "Young's modulus": {"bar": "missed, with an error in a change of 21% (23% among films), against a bar of 11% and 64% for predicting no change", "least_change_taken_as_resolved": "26%"}, "refractive index": {"bar": "missed, with an error in a change of 4.1% among films, against a bar of 3.5% and 19% for predicting no change", "least_change_taken_as_resolved": "7%"}, "dielectric constant κ": {"bar": "missed, with an error in a change of 37% (45% among films), against a bar of 15% and 90% for predicting no change", "least_change_taken_as_resolved": "57%"}, "Tauc gap": {"bar": "missed, with an error in a change of 23%, against a bar of 9% and 39% for predicting no change", "least_change_taken_as_resolved": "26%"}, "mean bond length": {"bar": "missed, with an error in a change of 2.7% among films, against a bar of 2% and 22% for predicting no change", "least_change_taken_as_resolved": "4%"}, "mean coordination number": {"bar": "missed, with an error in a change of 13% (15% among films), against a bar of 10% and 69% for predicting no change", "least_change_taken_as_resolved": "17%"}}}, "atoms_in_the_cell": {"O": 72, "Ta": 24, "Ti": 6}, "density_g_per_cm3": 6.97, "youngs_modulus_gpa": 77.87, "mean_coordination": 5.6, "mean_bond_length_angstrom": 1.948, "formation_energy_ev_per_atom": -3.062, "bulk_modulus_gpa": 82.444, "shear_modulus_gpa": 29.0, "failures": [], "structure_from_the_learned_potential": {"cubic_cell_side_angstrom": 11.151, "positions_angstrom": {"O": [[3.518, 5.842, 6.932], [3.165, 3.95, 4.92], [5.601, 5.613, 5.074], [2.849, 0.951, 5.421], [0.149, 10.863, 0.841], [6.159, 2.351, 5.338], [8.187, 0.013, 10.248], [7.816, 6.646, 3.283], [6.647, 8.946, 11.122], [10.567, 0.374, 3.262], [0.276, 5.379, 3.69], [7.333, 6.985, 6.657], [5.023, 1.003, 7.057], [4.911, 9.805, 8.783], [7.76, 9.252, 3.222], [0.712, 9.152, 9.857], [8.492, 2.006, 7.168], [1.789, 0.327, 8.054], [9.95, 2.385, 0.823], [1.552, 6.362, 5.613], [6.503, 2.2, 9.045], [7.393, 8.352, 8.859], [1.376, 4.847, 7.986], [1.041, 9.612, 5.189], [4.357, 7.583, 10.706], [0.598, 5.067, 0.775], [2.939, 3.773, 1.913], [9.201, 6.204, 1.291], [6.26, 4.103, 2.844], [3.136, 8.029, 4.471], [7.25, 4.543, 7.189], [1.47, 3.289, 10.128], [9.787, 7.24, 7.218], [4.301, 2.052, 3.672], [3.462, 1.799, 9.774], [9.023, 8.989, 0.959], [5.002, 3.779, 7.009], [0.429, 7.791, 0.899], [9.562, 7.606, 10.107], [8.969, 4.007, 2.628], [6.911, 9.984, 6.874], [2.989, 10.001, 10.921], [9.6, 9.445, 8.451], [5.65, 5.913, 8.966], [0.297, 3.59, 5.758], [0.452, 3.024, 2.908], [9.81, 4.551, 7.832], [4.823, 7.786, 6.797], [2.278, 9.133, 2.146], [5.478, 7.911, 3.624], [4.824, 2.284, 0.902], [2.54, 6.443, 2.366], [6.95, 5.099, 0.23], [9.154, 5.191, 5.16], [6.482, 0.578, 2.662], [2.694, 2.821, 7.112], [5.517, 0.119, 10.977], [0.288, 6.273, 9.542], [10.336, 8.565, 3.409], [11.051, 0.523, 6.047], [3.961, 4.58, 10.759], [7.409, 2.536, 0.765], [0.072, 2.463, 8.245], [9.198, 9.605, 5.713], [9.488, 2.375, 4.859], [1.811, 1.642, 1.025], [3.203, 9.685, 6.608], [5.023, 6.394, 1.745], [5.28, 10.31, 4.872], [4.784, 9.453, 1.824], [9.687, 4.524, 10.49], [1.429, 8.027, 7.558]], "Ta": [[5.238, 5.872, 10.835], [6.721, 2.684, 7.127], [8.338, 9.172, 10.324], [2.884, 7.662, 6.321], [8.247, 8.667, 7.19], [4.118, 2.44, 5.623], [6.858, 1.27, 10.594], [4.783, 9.471, 10.616], [0.042, 1.467, 1.766], [1.875, 4.636, 6.19], [10.545, 10.087, 4.528], [1.507, 4.88, 2.333], [5.686, 2.318, 2.54], [1.299, 9.479, 0.513], [11.04, 7.988, 8.655], [3.043, 2.827, 0.168], [5.057, 10.287, 6.884], [6.129, 6.012, 3.335], [3.641, 7.935, 2.684], [10.17, 3.96, 4.095], [5.503, 5.864, 7.027], [8.56, 4.186, 0.808], [0.015, 4.252, 9.135], [6.042, 9.902, 3.227]], "Ti": [[8.791, 5.654, 6.802], [2.042, 2.014, 8.602], [8.933, 7.978, 2.443], [10.598, 6.516, 0.166], [10.255, 2.089, 6.519], [1.78, 10.998, 6.301]]}}, "structure_relaxed_by_dft": {"cubic_cell_side_angstrom": 11.126, "positions_angstrom": {"O": [[3.508, 5.833, 6.912], [3.124, 3.953, 4.867], [5.581, 5.608, 5.048], [2.837, 0.923, 5.366], [0.114, 10.852, 0.835], [6.118, 2.363, 5.221], [8.071, 0.023, 10.262], [7.831, 6.661, 3.33], [6.607, 8.871, 11.112], [10.598, 0.391, 3.277], [0.235, 5.432, 3.641], [7.303, 6.936, 6.659], [5.062, 1.02, 7.002], [4.893, 9.808, 8.756], [7.757, 9.26, 3.244], [0.682, 9.126, 9.86], [8.435, 2.002, 7.118], [1.819, 0.304, 8.048], [10.027, 2.417, 0.817], [1.505, 6.341, 5.624], [6.469, 2.199, 9.024], [7.359, 8.35, 8.837], [1.427, 4.786, 8.036], [1.046, 9.561, 5.208], [4.271, 7.567, 10.694], [0.592, 5.035, 0.738], [2.957, 3.796, 1.866], [9.165, 6.187, 1.304], [6.291, 4.124, 2.824], [3.15, 7.946, 4.444], [7.204, 4.506, 7.2], [1.491, 3.223, 10.145], [9.746, 7.186, 7.231], [4.233, 2.056, 3.57], [3.511, 1.802, 9.718], [9.003, 8.972, 0.967], [4.975, 3.76, 6.942], [0.408, 7.767, 0.921], [9.514, 7.585, 10.084], [8.986, 3.984, 2.633], [6.879, 9.922, 6.82], [2.944, 9.991, 10.88], [9.572, 9.428, 8.434], [5.621, 5.931, 8.936], [0.307, 3.608, 5.761], [0.508, 3.04, 2.939], [9.823, 4.476, 7.818], [4.814, 7.785, 6.774], [2.263, 9.138, 2.166], [5.485, 7.918, 3.594], [4.93, 2.306, 0.863], [2.5, 6.452, 2.292], [6.912, 5.127, 0.24], [9.108, 5.154, 5.176], [6.489, 0.581, 2.641], [2.706, 2.787, 7.064], [5.458, 0.092, 11.002], [0.263, 6.241, 9.516], [10.354, 8.572, 3.398], [11.037, 0.528, 6.05], [3.952, 4.557, 10.7], [7.449, 2.543, 0.786], [0.099, 2.433, 8.252], [9.187, 9.568, 5.716], [9.509, 2.354, 4.85], [1.895, 1.594, 1.067], [3.191, 9.649, 6.576], [4.999, 6.392, 1.741], [5.227, 10.305, 4.832], [4.766, 9.43, 1.786], [9.619, 4.524, 10.447], [1.428, 8.002, 7.567]], "Ta": [[5.201, 5.878, 10.805], [6.643, 2.629, 7.085], [8.288, 9.173, 10.316], [2.863, 7.648, 6.299], [8.226, 8.618, 7.171], [4.086, 2.426, 5.527], [6.756, 1.315, 10.618], [4.74, 9.457, 10.597], [0.105, 1.475, 1.779], [1.897, 4.631, 6.219], [10.533, 10.083, 4.542], [1.488, 4.869, 2.314], [5.724, 2.33, 2.572], [1.273, 9.466, 0.534], [10.994, 7.973, 8.641], [3.091, 2.801, 0.176], [5.042, 10.249, 6.851], [6.135, 6.025, 3.328], [3.633, 7.91, 2.646], [10.176, 3.97, 4.103], [5.501, 5.854, 7.005], [8.53, 4.217, 0.82], [0.044, 4.215, 9.172], [6.021, 9.885, 3.205]], "Ti": [[8.759, 5.578, 6.833], [2.073, 1.999, 8.577], [8.932, 7.985, 2.468], [10.553, 6.508, 0.16], [10.221, 2.105, 6.53], [1.772, 10.972, 6.291]]}}, "run_times": ["melt and quench on the learned potential PET-MAD-S 1.6 (with VASP's single points, to correct its pressure), 6 runs (102 atoms): 7,784 to 9,038 s each on 4 vCPUs (AMD EPYC).", "r²SCAN+rVV10 relaxation in VASP, 6 runs (102 atoms): 501 to 2,742 s each on 16 vCPUs (AMD EPYC, Intel Xeon).", "r²SCAN response to a field in VASP, 4 runs (102 atoms): 1,270 to 4,110 s each on 16 vCPUs (AMD EPYC, Intel Xeon).", "r²SCAN+rVV10 force constants in VASP, 4 runs (102 atoms): 548 to 1,206 s each on 16 vCPUs (AMD EPYC, Intel Xeon).", "r²SCAN+rVV10 elastic constants in VASP, 6 runs (102 atoms): 1,158 to 1,487 s each on 16 vCPUs (AMD EPYC, Intel Xeon).", "HSE06 levels in VASP, 4 runs (102 atoms): 323 to 392 s each on 16 vCPUs (AMD EPYC).", "r²SCAN optical spectrum in VASP, 4 runs (102 atoms): 634 to 1,005 s each on 16 vCPUs (AMD EPYC, Intel Xeon).", "r²SCAN response to a field in VASP (again, by damped steps, as the Born charges had missed their sum rule), 2 runs (102 atoms): 4,344 to 5,020 s each on 16 vCPUs (AMD EPYC)."]}